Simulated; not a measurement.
{"formula": "La3Ru4Sn13", "space_group": "Pm-3n", "property": "Mössbauer parameters", "of": {"nucleus": "99Ru"}, "method": {"name": "r²SCAN", "program": "dft", "known_error": "In our tests its isomer shifts missed 11 measured ones by 0.06 mm/s on average, of a range of 1.9."}, "notes": ["The parameters are for atoms at rest. Velocities are for the γ ray of 89.4 keV. The coupling is eQVzz, for the excited level's tabulated quadrupole moment Q of +231 mb (Stone, IAEA, INDC(NDS)-0833, 2021).", "The isomer shift is against Ru metal, from the density at the nucleus by a straight line that is fitted to the measured shifts of 11 sites. Four of those are complex ions, which we calculated in salts of our own choice. We haven't compared this nucleus's calculated couplings with measured ones.", "Spin–orbit coupling is left out, which can move the gradients at and beside Sn. In our tests it moved some heavy elements' by next to nothing, and Bi's in Bi₂Se₃ by over half."], "structure": {"cell": {"a": 9.832}, "sites": [["La", "6c", 0.25, 0, 0.5], ["Ru", "8e", 0.25, 0.25, 0.25], ["Sn", "2a", 0, 0, 0], ["Sn", "24k", 0, 0.1546, 0.2987]], "relaxed_in": "r²SCAN", "starting_structure": "a calculated one from the Materials Project"}, "values": {"sites": {"Ru": {"isomer_shift_mm_per_s": -0.55, "quadrupole_coupling_mm_per_s": 0.2, "Vzz_1e21_V_per_m2": 2.59, "asymmetry": 0, "Vzz_axis": "along ⟨111⟩"}}}, "ground_state": {"method": "r²SCAN", "program": "dft", "energy_above_hull_meV_per_atom": 0, "magnetic_order": "none"}, "notes_on_the_results": {"notes": ["By Löwdin's projections, Ru's d orbitals hold 7.63 electrons, and dxy + dx²−y² − (dxz + dyz)/2 − dz² is +0.11, with z along the axis of Vzz. These counts move charge from anions to cations, so they compare only between sites with like neighbours, and to about 0.03 electron. A positive imbalance makes Vzz more positive, but uneven p orbitals, which aren't counted, often outweigh it."]}, "run_times": {"this_property": ["r²SCAN single point with electric field gradients, 2 runs (40 atoms): 23 s (54 k-points) and 27 s (108 k-points) on 16 vCPUs (AMD EPYC).", "r²SCAN single point (40 atoms, 5×5×5 k-mesh): 51 s on 16 vCPUs (AMD EPYC).", "Together these used 27 vCPU-minutes."]}}